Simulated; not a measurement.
{"formula": "Sr3TeSe2", "space_group": "P-3m1", "property": "effective masses", "method": {"name": "r²SCAN+rVV10 without spin–orbit coupling or phonons, as the bare bands' conductivity masses, averaged over each edge's carriers at 300 K", "program": "The DFT code and BoltzTraP2 26.3.1", "known_error": "In our tests against HSE06 with spin–orbit coupling, r²SCAN's mean masses were 8% off for the electrons of 12 semiconductors and 13% off for the holes of nine, which were mostly too light."}, "notes": ["A carrier's mass is the harmonic mean over directions.", "The distance to the next band is the least at one k-point, among the states within 0.1 eV of the edge.", "Spin–orbit coupling on its heavy atoms can change the masses markedly.", "Spin–orbit coupling splits a degenerate valence top, and can make the holes' density-of-states mass lighter.", "The remaining notes are on the crystal's structure and ground state.", "The gap in r²SCAN+rVV10 is typically 20 to 30% too narrow, by our tests.", "With spin–orbit coupling a gap in r²SCAN+rVV10 is usually too narrow, so it needn't be nearer the real one than the gap without."], "values": {"electron_mass_mₑ": 0.38, "electron_masses_by_direction_mₑ": {"in the ab plane": 0.38, "along c": 0.39}, "electron_density_of_states_mass_mₑ": 0.96, "effective_density_of_conduction_states_at_300_K_per_cm3": 2.4e+19, "conduction_bottom_at": "M", "distance_to_the_next_conduction_band_eV": 1.47, "hole_mass_mₑ": 0.87, "hole_masses_by_direction_mₑ": {"in the ab plane": 0.68, "along c": 1.9}, "hole_density_of_states_mass_mₑ": 1.4, "effective_density_of_valence_states_at_300_K_per_cm3": 4.2e+19, "valence_top_at": "Γ", "distance_to_the_next_valence_band_eV": 0.0}, "structure": {"cell": {"a": 4.51, "c": 11.07}, "sites": [["Sr", "1a", 0, 0, 0], ["Sr", "2d", "1/3", "2/3", 0.3195], ["Te", "1b", 0, 0, 0.5], ["Se", "2d", "1/3", "2/3", 0.8403]], "relaxed_in": "r²SCAN+rVV10", "starting_structure": "a calculated one from the Open Quantum Materials Database"}, "ground_state": {"method": "r²SCAN+rVV10", "program": "dft", "energy_above_hull_meV_per_atom": 15, "magnetic_order": "none"}, "notes_on_the_results": {"notes": ["Two bands meet at the valence top."]}, "run_times": {"this_property": ["r²SCAN+rVV10 single point with band energies (6 atoms, 50 k-points, bands at 31 k-points): 8 s on 4 vCPUs (AMD EPYC).", "r²SCAN+rVV10 single point with band energies, 5 runs (6 atoms, 50 k-points): from 6 s (bands at 163 k-points) to 16 s (bands at 320 k-points) on 16 vCPUs (AMD EPYC), summing to 47 s.", "BoltzTraP2, band interpolation and Boltzmann transport (6 atoms, 4 bands, 663 irreducible k-points): 20 s on 4 vCPUs (AMD EPYC).", "Together these used 14 vCPU-minutes."]}}